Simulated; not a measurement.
{"formula": "RuSb2", "space_group": "Pnnm", "property": "relaxed structure and ground state", "method": {"name": "vdW-DF3-opt2", "program": "VASP 6.6.1", "in_general": "The crystal is relaxed with density functional theory in VASP, a plane-wave PAW code, using vdW-DF3-opt2, a nonlocal van der Waals functional, with spin. DFT starts from a learned potential's guess (PET-MAD or PET-OMat) where that lies near the starting structure, and from the starting structure too where the guess goes far. A few collinear magnetic orders are tried wherever a moment survives, and the relaxation keeps the starting symmetry unless such an order lowers it. All this is at 0 K, for perfectly ordered crystals, without zero-point energy, spin–orbit coupling or a Hubbard U. VASP gives the energies, forces and stresses, and our own optimiser moves the atoms and the cell, with the stress corrected for the finite cutoff."}, "values": {"volume_Å3_per_atom": 21.53, "density_g_per_cm3": 8.86, "formation_energy_eV_per_atom": -0.206, "band_gap_eV": 0.0, "magnetic_order": "none"}, "structure": {"cell": {"a": 5.989, "b": 6.72, "c": 3.21}, "sites": [["Ru", "2a", 0, 0, 0], ["Sb", "4g", 0.1821, 0.3575, 0]], "relaxed_in": "vdW-DF3-opt2", "starting_structure": "a measured one from the Crystallography Open Database", "before_relaxation": {"space_group": "Pnnm", "cell": {"a": 5.951, "b": 6.674, "c": 3.179}, "sites": [["Ru", "2a", 0, 0, 0], ["Sb", "4g", 0.1812, 0.359, 0]]}}, "measured": ["Measured at an unlisted temperature: a = 5.951 Å, b = 6.674 Å and c = 3.179 Å (Acta Chemica Scandinavica A 31, 253, 1977; COD 9009915). The relaxed volume is 2.3% larger. In the measured cell, the relaxed fractional coordinates put every atom within 0.02 Å of its measured place."], "notes_on_the_results": {"notes": ["Relaxed RuSb₂: space group Pnnm, 6 atoms in the primitive cell, 21.53 Å³ per atom, 8.86 g/cm³", "Neighbours: Ru has 6 Sb (2 at 2.64 and 4 at 2.67 Å) and 2 Ru at 3.21 Å. Sb has 3 Ru (1 at 2.64 and 2 at 2.67 Å) and 3 Sb (1 at 2.90 and 2 at 3.21 Å).", "Formation energy: −0.206 eV per atom, from hcp Ru (space group P6_3/mmc) and rhombohedral Sb (space group R-3m).", "Magnetism: no moments. No lower state came from starting with parallel spins.", "Band gap (vdW-DF3-opt2): none, or under 0.05 eV, as the valence and conduction bands touch or nearly do. They are at most 0.04 eV apart, and the search goes no further. The density of states at the Fermi level, averaged over about 0.1 eV, is 0.03 per eV per atom."]}, "run_times": {"this_calculation": ["VASP, vdW-DF3-opt2 single point, 5 runs (6 atoms): from 32 s (200 k-points, light settings) to 50 s (200 k-points, spin-polarised, light settings) on 16 vCPUs, summing to 3.4 min.", "The learned potential PET-OMat, finite-difference Hessian to precondition DFT's relaxation (6 atoms): 8 s on 4 vCPUs (Intel Xeon).", "VASP, vdW-DF3-opt2 relaxation (6 atoms, 160 k-points, 3 steps): 63 s on 16 vCPUs (AMD EPYC).", "VASP, vdW-DF3-opt2 single point with band energies (6 atoms, 168 k-points, bands at 736 k-points): 11 min on 16 vCPUs (Intel Xeon).", "Together these used 4.2 vCPU-hours."]}}